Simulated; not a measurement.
{"formula": "Mg30ZnVO32", "space_group": "P4/mmm", "property": "effective masses", "method": {"name": "r²SCAN+U without spin–orbit coupling or phonons, as the bare bands' conductivity masses, averaged over each edge's carriers at 300 K", "program": "The DFT code and BoltzTraP2 26.3.1"}, "notes": ["A carrier's mass is the harmonic mean over directions.", "The distance to the next band is the least at one k-point, among the states within 0.1 eV of the edge.", "A density-of-states mass is that of one band with both spins which would hold as many carriers.", "The moments are held in their order, which a real crystal may have lost at 300 K. Another order, even of nearly the same energy, can halve or double a heavy mass.", "Values are capped at 50 mₑ. A heavier mass is only rough, and the interpolation's noise can make it far too light.", "The calculated cell is nearly 32 copies of a smaller one. That folds the bands, so the next band can be the same one, brought from another wavevector.", "These masses can depend strongly on the U, and with the same U two codes differed by a quarter in one of our tests. Real carriers in such a crystal may hop as small polarons, which are left out.", "The remaining notes are on the crystal's structure and ground state.", "In our tests on oxides, the gap in r²SCAN with a U missed measured ones by 0.5 eV on average, and was about as often too wide as too narrow.", "r²SCAN+U can choose the wrong magnetic order, or give one to a crystal that really has none."], "caution": "Some of these results are doubtful; see the notes after them.", "values": {"electron_mass_mₑ": 0.38, "electron_density_of_states_mass_mₑ": 0.26, "effective_density_of_conduction_states_at_300_K_per_cm3": 3.4e+18, "distance_to_the_next_conduction_band_of_its_spin_eV": 1.62, "distance_to_the_conduction_bottom_of_the_other_spin_eV": 0.04, "hole_mass_mₑ": "over 50", "hole_masses_by_direction_mₑ": {"in the ab plane": "over 50", "along c": "over 50"}, "hole_density_of_states_mass_mₑ": 26, "effective_density_of_valence_states_at_300_K_per_cm3": 3.3e+21, "distance_to_the_next_valence_band_of_its_spin_eV": 0.0, "distance_to_the_valence_top_of_the_other_spin_eV": 2.86}, "structure": {"cell": {"a": 8.423, "c": 8.423}, "sites": [["Mg", "1a", 0, 0, 0], ["Mg", "1c", 0.5, 0.5, 0], ["Mg", "2e", 0, 0.5, 0.5], ["Mg", "2f", 0, 0.5, 0], ["Mg", "4j", 0.2499, 0.2499, 0], ["Mg", "4k", 0.2495, 0.2495, 0.5], ["Mg", "8s", 0.2499, 0, 0.25], ["Mg", "8t", 0.2495, 0.5, 0.2496], ["Zn", "1b", 0, 0, 0.5], ["V", "1d", 0.5, 0.5, 0.5], ["O", "2g", 0, 0, 0.247], ["O", "2h", 0.5, 0.5, 0.2455], ["O", "4i", 0, 0.5, 0.2494], ["O", "4l", 0.25, 0, 0], ["O", "4m", 0.2523, 0, 0.5], ["O", "4n", 0.2496, 0.5, 0], ["O", "4o", 0.2456, 0.5, 0.5], ["O", "8r", 0.25, 0.25, 0.2504]], "relaxed_in": "r²SCAN+U (U = 1 eV on V)", "starting_structure": "a calculated one from the Materials Project"}, "ground_state": {"method": "r²SCAN+U", "program": "dft", "energy_above_hull_meV_per_atom": 13, "magnetic_order": "ferromagnetic", "kind_of_order_is_decided_in_this_method": false}, "notes_on_the_results": {"notes": ["Holes: 260 mₑ in the ab plane and 270 along c, with a harmonic mean of 270. Their density-of-states mass, that of one band with both spins which would hold as many carriers as all their valleys do, is 25.8 mₑ. Two bands of one spin meet at the edge, to within 5 meV. The other spin's edge lies about 2.86 eV lower.", "The interpolation failed our checks on a uniform k-mesh of 125 points, so these masses are from one of 686, with any finer points near the band edges.", "The remaining notes are on the crystal's structure and ground state.", "The magnetic order is undecided, since the lowest states are too close to rank with confidence. The spins lie 8.4 Å or more apart and hardly couple, so they would be paramagnetic at all but the lowest temperatures."], "on_the_method": {"known_error": "We have no test on magnets or on bands as narrow as its holes', whose masses depend strongly on the functional and the U, and whose real carriers often hop as small polarons."}}, "run_times": {"this_property": ["r²SCAN+U single point with band energies, 19 runs (64 atoms, 150 k-points, spin-polarised): from 63 s (bands at 1 k-point) to 14 min (bands at 320 k-points) on 16 vCPUs, summing to 99 min.", "BoltzTraP2, band interpolation and Boltzmann transport, 3 runs (64 atoms, 5 bands): from 3 s (93 irreducible k-points) to 38 s (524 irreducible k-points) on 4 vCPUs (AMD EPYC), summing to 48 s.", "Together these used 26 vCPU-hours."]}}